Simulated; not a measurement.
{"material": "amorphous Nb₀.₇Si₀.₃O₁.₇₁N₀.₄₃ on GaN", "family": "amorphous insulators on GaN and silicon carbide", "design": {"channel": "GaN", "host": "Nb", "guest": "Si", "share": 0.3, "nitrogen": 0.2}, "what": "one periodic stack of amorphous Nb₀.₇Si₀.₃O₁.₇₁N₀.₄₃ and GaN(0001), with two interfaces", "formula": "Ga120Nb25H18N137O68Si11", "method": "Quenched from the melt with the learned potential PET-MAD, and partly relaxed in r²SCAN with the channel's inner planes held. The barriers use this stack's line-up, HSE06 edges for the channel, and dielectric-dependent PBE0 edges for the vibrating glass. The channel is two mirrored halves, whose backs are capped with hydrogen and face each other across a gap.", "check_against_measurements": {"summary": "Barriers for holes were compared with 18 photoemission values from three groups, mostly of simple oxides on GaN. A change of insulator within one group's values was 0.63 eV off, against 1.03 eV for predicting no change, but among the metal oxides alone it was hardly better than predicting no change. Barriers for electrons failed the same check (1.6 eV off, no better than no change), and oxynitrides, the interface's own dipole and the other properties are unchecked.", "properties": {"barrier for holes": {"bar": "missed, with an error in a change of 0.63 eV, where 0.5 was allowed and predicting no change gives 1.03", "least_change_taken_as_resolved": "0.65 eV"}}, "failed": {"barrier for electrons": "an error in a change of 1.63 eV, against a bar of 0.50 and 1.60 for predicting no change"}}, "known_limit": "Against 12 measured cases on GaN and SiC, ten of this method's conduction edges were within about 0.8 eV, as often high as low. MgO's was about 3 eV too low, and that of an oxide of Al and Ti 1.5 eV too high. So a change in the barrier for electrons between insulators was no better than predicting none.", "caveats": ["By our own rule, a cell is partly crystallised if its cations' strongest Bragg peak is over half a perfect crystal's. Glassy ones have 0.15 to 0.4 of it, and some lie between.", "The hybrid's gaps of these glasses can miss those of real films by about 2 eV either way. Silica's is 9.9 eV against a measured 8.9 (Afanas'ev and Stesmans, 2000), and MgO's barriers on GaN are 2.3 eV for holes and 0.1 for electrons, against a measured 1.2 and 2.8 (Supardan and colleagues, 2019)."], "quench_ps": 13.8, "partly_crystallised": false, "strongest_bragg_peak_of_the_cations": 0.306, "barriers_ev": {"electrons": 1.73, "holes": -0.39}, "r2scan_gap_at_one_k_point_ev": 1.18, "largest_force_left_ev_angstrom": 0.068, "structure_from_learned_potential": {"lattice_angstrom": [[9.567, 5.524, 0.0], [-9.567, 5.524, 0.0], [0.0, 0.0, 48.372]], "sites_fractional": [["Ga", 0.0027, 0.505, 0.5734], ["Ga", 0.1592, 0.8352, 0.5803], ["Ga", 0.0025, 0.0081, 0.5807], ["Ga", 0.1674, 0.3372, 0.5795], ["Ga", 0.341, 0.6784, 0.5821], ["Ga", 0.3321, 0.1722, 0.5785], ["Ga", 0.5018, 0.5062, 0.5796], ["Ga", 0.6667, 0.8368, 0.5795], ["Ga", 0.4964, 0.0024, 0.5808], ["Ga", 0.6652, 0.3362, 0.5725], ["Ga", 0.8338, 0.6794, 0.5796], ["Ga", 0.8294, 0.1681, 0.5796], ["N", 0.1699, 0.6717, 0.5673], ["N", 0.3295, 0.0017, 0.5678], ["N", 0.1669, 0.1724, 0.5654], ["N", 0.3337, 0.5075, 0.5681], ["N", 0.5021, 0.8412, 0.5663], ["N", 0.5008, 0.3389, 0.5657], ["N", 0.6661, 0.6702, 0.5653], ["N", 0.8343, 0.0054, 0.5672], ["N", 0.6621, 0.168, 0.566], ["N", 0.8342, 0.5066, 0.5681], ["N", 0.9989, 0.8403, 0.5654], ["N", 0.9975, 0.3353, 0.5669], ["Ga", 0.17, 0.6697, 0.5259], ["Ga", 0.3329, 1.0, 0.5267], ["Ga", 0.1658, 0.1664, 0.5258], ["Ga", 0.3335, 0.5016, 0.5269], ["Ga", 0.5005, 0.8341, 0.5264], ["Ga", 0.498, 0.3341, 0.5251], ["Ga", 0.6665, 0.6675, 0.5259], ["Ga", 0.8338, 0.9996, 0.5266], ["Ga", 0.6655, 0.1642, 0.5253], ["Ga", 0.8338, 0.5027, 0.5249], ["Ga", 0.0003, 0.8351, 0.526], ["Ga", 1.0, 0.3316, 0.5256], ["N", 0.0, 0.5, 0.5131], ["N", 0.1667, 0.8333, 0.5131], ["N", 0.0, 0.0, 0.5131], ["N", 0.1667, 0.3333, 0.5131], ["N", 0.3333, 0.6667, 0.5131], ["N", 0.3333, 0.1667, 0.5131], ["N", 0.5, 0.5, 0.5131], ["N", 0.6667, 0.8333, 0.5131], ["N", 0.5, 0.0, 0.5131], ["N", 0.6667, 0.3333, 0.5131], ["N", 0.8333, 0.6667, 0.5131], ["N", 0.8333, 0.1667, 0.5131], ["Ga", 0.0, 0.5, 0.4727], ["Ga", 0.1667, 0.8333, 0.4727], ["Ga", 0.0, 0.0, 0.4727], ["Ga", 0.1667, 0.3333, 0.4727], ["Ga", 0.3333, 0.6667, 0.4727], ["Ga", 0.3333, 0.1667, 0.4727], ["Ga", 0.5, 0.5, 0.4727], ["Ga", 0.6667, 0.8333, 0.4727], ["Ga", 0.5, 0.0, 0.4727], ["Ga", 0.6667, 0.3333, 0.4727], ["Ga", 0.8333, 0.6667, 0.4727], ["Ga", 0.8333, 0.1667, 0.4727], ["N", 0.1667, 0.6667, 0.4594], ["N", 0.3333, 1.0, 0.4594], ["N", 0.1667, 0.1667, 0.4594], ["N", 0.3333, 0.5, 0.4594], ["N", 0.5, 0.8333, 0.4594], ["N", 0.5, 0.3333, 0.4594], ["N", 0.6667, 0.6667, 0.4594], ["N", 0.8333, 1.0, 0.4594], ["N", 0.6667, 0.1667, 0.4594], ["N", 0.8333, 0.5, 0.4594], ["N", 0.0, 0.8333, 0.4594], ["N", 1.0, 0.3333, 0.4594], ["Ga", 0.1667, 0.6667, 0.419], ["Ga", 0.3333, 1.0, 0.419], ["Ga", 0.1667, 0.1667, 0.419], ["Ga", 0.3333, 0.5, 0.419], ["Ga", 0.5, 0.8333, 0.419], ["Ga", 0.5, 0.3333, 0.419], ["Ga", 0.6667, 0.6667, 0.419], ["Ga", 0.8333, 1.0, 0.419], ["Ga", 0.6667, 0.1667, 0.419], ["Ga", 0.8333, 0.5, 0.419], ["Ga", 0.0, 0.8333, 0.419], ["Ga", 1.0, 0.3333, 0.419], ["N", 0.0, 0.5, 0.4057], ["N", 0.1667, 0.8333, 0.4057], ["N", 0.0, 0.0, 0.4057], ["N", 0.1667, 0.3333, 0.4057], ["N", 0.3333, 0.6667, 0.4057], ["N", 0.3333, 0.1667, 0.4057], ["N", 0.5, 0.5, 0.4057], ["N", 0.6667, 0.8333, 0.4057], ["N", 0.5, 0.0, 0.4057], ["N", 0.6667, 0.3333, 0.4057], ["N", 0.8333, 0.6667, 0.4057], ["N", 0.8333, 0.1667, 0.4057], ["Ga", 0.0, 0.5, 0.3653], ["Ga", 0.1667, 0.8333, 0.3653], ["Ga", 0.0, 0.0, 0.3653], ["Ga", 0.1667, 0.3333, 0.3653], ["Ga", 0.3333, 0.6667, 0.3653], ["Ga", 0.3333, 0.1667, 0.3653], ["Ga", 0.5, 0.5, 0.3653], ["Ga", 0.6667, 0.8333, 0.3653], ["Ga", 0.5, 0.0, 0.3653], ["Ga", 0.6667, 0.3333, 0.3653], ["Ga", 0.8333, 0.6667, 0.3653], ["Ga", 0.8333, 0.1667, 0.3653], ["N", 0.1667, 0.6667, 0.352], ["N", 0.3333, 1.0, 0.352], ["N", 0.1667, 0.1667, 0.352], ["N", 0.3333, 0.5, 0.352], ["N", 0.5, 0.8333, 0.352], ["N", 0.5, 0.3333, 0.352], ["N", 0.6667, 0.6667, 0.352], ["N", 0.8333, 1.0, 0.352], ["N", 0.6667, 0.1667, 0.352], ["N", 0.8333, 0.5, 0.352], ["N", 0.0, 0.8333, 0.352], ["N", 1.0, 0.3333, 0.352], ["H", 0.3333, 1.0, 0.331], ["H", 0.1667, 0.1667, 0.331], ["H", 0.3333, 0.5, 0.331], ["H", 0.5, 0.8333, 0.331], ["H", 0.6667, 0.6667, 0.331], ["H", 0.6667, 0.1667, 0.331], ["H", 0.8333, 0.5, 0.331], ["H", 0.0, 0.8333, 0.331], ["H", 1.0, 0.3333, 0.331], ["Ga", 0.0044, 0.4995, 0.0018], ["Ga", 0.1685, 0.8322, 0.0009], ["Ga", 0.0026, 0.9978, 0.9993], ["Ga", 0.1649, 0.3278, 0.0], ["Ga", 0.3339, 0.6657, 0.0003], ["Ga", 0.3316, 0.1664, 0.0018], ["Ga", 0.501, 0.502, 0.9994], ["Ga", 0.6655, 0.8307, 0.0004], ["Ga", 0.4986, 0.9988, 0.9987], ["Ga", 0.6704, 0.3343, 0.006], ["Ga", 0.828, 0.6559, 0.9986], ["Ga", 0.8349, 0.164, 0.9997], ["N", 0.1695, 0.6666, 0.0136], ["N", 0.3361, 0.0007, 0.0139], ["N", 0.1646, 0.165, 0.0146], ["N", 0.3331, 0.4964, 0.0125], ["N", 0.4994, 0.8327, 0.0134], ["N", 0.5031, 0.3364, 0.0127], ["N", 0.6674, 0.6651, 0.013], ["N", 0.8342, 0.9976, 0.0125], ["N", 0.6685, 0.1659, 0.0131], ["N", 0.8378, 0.4987, 0.0145], ["N", 0.9948, 0.8241, 0.0123], ["N", 0.9987, 0.3296, 0.0139], ["Ga", 0.1677, 0.6672, 0.054], ["Ga", 0.3342, 0.9999, 0.0538], ["Ga", 0.1656, 0.1664, 0.0541], ["Ga", 0.333, 0.4993, 0.0534], ["Ga", 0.4999, 0.8333, 0.0536], ["Ga", 0.4992, 0.334, 0.0542], ["Ga", 0.6672, 0.6668, 0.0535], ["Ga", 0.834, 0.9997, 0.0533], ["Ga", 0.6669, 0.1649, 0.0541], ["Ga", 0.8353, 0.5016, 0.0548], ["Ga", 0.999, 0.8321, 0.0531], ["Ga", 0.9998, 0.3323, 0.0539], ["N", 0.0, 0.5, 0.0669], ["N", 0.1667, 0.8333, 0.0669], ["N", 0.0, 0.0, 0.0669], ["N", 0.1667, 0.3333, 0.0669], ["N", 0.3333, 0.6667, 0.0669], ["N", 0.3333, 0.1667, 0.0669], ["N", 0.5, 0.5, 0.0669], ["N", 0.6667, 0.8333, 0.0669], ["N", 0.5, 0.0, 0.0669], ["N", 0.6667, 0.3333, 0.0669], ["N", 0.8333, 0.6667, 0.0669], ["N", 0.8333, 0.1667, 0.0669], ["Ga", 0.0, 0.5, 0.1074], ["Ga", 0.1667, 0.8333, 0.1074], ["Ga", 0.0, 0.0, 0.1074], ["Ga", 0.1667, 0.3333, 0.1074], ["Ga", 0.3333, 0.6667, 0.1074], ["Ga", 0.3333, 0.1667, 0.1074], ["Ga", 0.5, 0.5, 0.1074], ["Ga", 0.6667, 0.8333, 0.1074], ["Ga", 0.5, 0.0, 0.1074], ["Ga", 0.6667, 0.3333, 0.1074], ["Ga", 0.8333, 0.6667, 0.1074], ["Ga", 0.8333, 0.1667, 0.1074], ["N", 0.1667, 0.6667, 0.1206], ["N", 0.3333, 1.0, 0.1206], ["N", 0.1667, 0.1667, 0.1206], ["N", 0.3333, 0.5, 0.1206], ["N", 0.5, 0.8333, 0.1206], ["N", 0.5, 0.3333, 0.1206], ["N", 0.6667, 0.6667, 0.1206], ["N", 0.8333, 1.0, 0.1206], ["N", 0.6667, 0.1667, 0.1206], ["N", 0.8333, 0.5, 0.1206], ["N", 0.0, 0.8333, 0.1206], ["N", 1.0, 0.3333, 0.1206], ["Ga", 0.1667, 0.6667, 0.1611], ["Ga", 0.3333, 1.0, 0.1611], ["Ga", 0.1667, 0.1667, 0.1611], ["Ga", 0.3333, 0.5, 0.1611], ["Ga", 0.5, 0.8333, 0.1611], ["Ga", 0.5, 0.3333, 0.1611], ["Ga", 0.6667, 0.6667, 0.1611], ["Ga", 0.8333, 1.0, 0.1611], ["Ga", 0.6667, 0.1667, 0.1611], ["Ga", 0.8333, 0.5, 0.1611], ["Ga", 0.0, 0.8333, 0.1611], ["Ga", 1.0, 0.3333, 0.1611], ["N", 0.0, 0.5, 0.1743], ["N", 0.1667, 0.8333, 0.1743], ["N", 0.0, 0.0, 0.1743], ["N", 0.1667, 0.3333, 0.1743], ["N", 0.3333, 0.6667, 0.1743], ["N", 0.3333, 0.1667, 0.1743], ["N", 0.5, 0.5, 0.1743], ["N", 0.6667, 0.8333, 0.1743], ["N", 0.5, 0.0, 0.1743], ["N", 0.6667, 0.3333, 0.1743], ["N", 0.8333, 0.6667, 0.1743], ["N", 0.8333, 0.1667, 0.1743], ["Ga", 0.0, 0.5, 0.2148], ["Ga", 0.1667, 0.8333, 0.2148], ["Ga", 0.0, 0.0, 0.2148], ["Ga", 0.1667, 0.3333, 0.2148], ["Ga", 0.3333, 0.6667, 0.2148], ["Ga", 0.3333, 0.1667, 0.2148], ["Ga", 0.5, 0.5, 0.2148], ["Ga", 0.6667, 0.8333, 0.2148], ["Ga", 0.5, 0.0, 0.2148], ["Ga", 0.6667, 0.3333, 0.2148], ["Ga", 0.8333, 0.6667, 0.2148], ["Ga", 0.8333, 0.1667, 0.2148], ["N", 0.1667, 0.6667, 0.228], ["N", 0.3333, 1.0, 0.228], ["N", 0.1667, 0.1667, 0.228], ["N", 0.3333, 0.5, 0.228], ["N", 0.5, 0.8333, 0.228], ["N", 0.5, 0.3333, 0.228], ["N", 0.6667, 0.6667, 0.228], ["N", 0.8333, 1.0, 0.228], ["N", 0.6667, 0.1667, 0.228], ["N", 0.8333, 0.5, 0.228], ["N", 0.0, 0.8333, 0.228], ["N", 1.0, 0.3333, 0.228], ["H", 0.3333, 1.0, 0.2491], ["H", 0.1667, 0.1667, 0.2491], ["H", 0.3333, 0.5, 0.2491], ["H", 0.5, 0.8333, 0.2491], ["H", 0.6667, 0.6667, 0.2491], ["H", 0.6667, 0.1667, 0.2491], ["H", 0.8333, 0.5, 0.2491], ["H", 0.0, 0.8333, 0.2491], ["H", 1.0, 0.3333, 0.2491], ["Si", 0.2302, 0.936, 0.6759], ["Nb", 0.6729, 0.5885, 0.6985], ["Nb", 0.6616, 0.984, 0.9421], ["O", 0.521, 0.5294, 0.9596], ["O", 0.7702, 0.5609, 0.9644], ["Nb", 0.2063, 0.2042, 0.6371], ["O", 0.4239, 0.7434, 0.7547], ["O", 0.6878, 0.6358, 0.9175], ["Nb", 0.7859, 0.1801, 0.7361], ["N", 0.5589, 0.2293, 0.8824], ["O", 0.6522, 0.8193, 0.6169], ["O", 0.0277, 0.0448, 0.6958], ["O", 0.2943, 0.189, 0.7504], ["N", 0.1696, 0.2667, 0.791], ["O", 0.0856, 0.3871, 0.9093], ["O", 0.0141, 0.4948, 0.9638], ["O", 0.1545, 0.3165, 0.617], ["N", 0.7716, 0.7731, 0.7157], ["O", 0.3583, 0.726, 0.6187], ["O", 0.8289, 0.8466, 0.6584], ["O", 0.1963, 0.8564, 0.9633], ["Si", 0.8308, 0.6481, 0.7954], ["O", 0.0851, 0.9349, 0.913], ["O", 0.9469, 0.5027, 0.6678], ["O", 0.7019, 0.2623, 0.668], ["O", 0.2168, 0.8093, 0.8324], ["O", 0.2677, 0.3163, 0.6696], ["O", 0.7552, 0.4695, 0.7063], ["O", 0.7162, 0.4597, 0.8486], ["O", 0.351, 0.2276, 0.615], ["O", 0.204, 0.0264, 0.7928], ["Nb", 0.6439, 0.6753, 0.64], ["Si", 0.0517, 0.3223, 0.7841], ["O", 0.6591, 0.2443, 0.8205], ["O", 0.011, 0.0274, 0.761], ["O", 0.3626, 0.0882, 0.9202], ["Si", 0.0179, 0.9851, 0.8895], ["Nb", 0.1522, 0.6005, 0.8111], ["O", 0.791, 0.1806, 0.6159], ["Nb", 0.3171, 0.9322, 0.7995], ["O", 0.8439, 0.51, 0.7956], ["Si", 0.4173, 0.8597, 0.639], ["O", 0.4906, 0.4477, 0.7107], ["O", 0.8299, 0.0959, 0.6675], ["O", 0.9535, 0.7703, 0.8153], ["Nb", 0.5004, 0.7622, 0.7902], ["N", 0.3258, 0.6109, 0.8188], ["Nb", 0.8492, 0.9555, 0.6919], ["N", 0.1945, 0.7384, 0.7805], ["N", 0.7767, 0.0165, 0.7255], ["O", 0.0696, 0.1498, 0.892], ["Nb", 0.8248, 0.8753, 0.7537], ["O", 0.6928, 0.6274, 0.8117], ["O", 0.2057, 0.0318, 0.6536], ["Nb", 0.3616, 0.4911, 0.6907], ["Nb", 0.9961, 0.3467, 0.9437], ["Nb", 0.0372, 0.7699, 0.848], ["N", 0.0359, 0.0267, 0.6194], ["Nb", 0.2275, 0.6439, 0.7487], ["O", 0.132, 0.3248, 0.9626], ["Nb", 0.1371, 0.6431, 0.6765], ["O", 0.8985, 0.6898, 0.8784], ["O", 0.8476, 0.7194, 0.7658], ["N", 0.4696, 0.3972, 0.8332], ["O", 0.3446, 0.655, 0.9622], ["O", 0.3656, 0.9834, 0.7594], ["Nb", 0.1974, 0.005, 0.9456], ["Nb", 0.4089, 0.12, 0.7343], ["Nb", 0.2176, 0.3453, 0.8903], ["O", 0.7165, 0.0814, 0.906], ["O", 0.8338, 0.7147, 0.6166], ["Nb", 0.4652, 0.6562, 0.9364], ["O", 0.5574, 0.92, 0.6589], ["O", 0.4506, 0.5377, 0.7862], ["N", 0.2873, 0.8298, 0.6616], ["O", 0.0736, 0.9517, 0.8608], ["O", 0.5325, 0.5265, 0.6167], ["Si", 0.1688, 0.1255, 0.7741], ["O", 0.1019, 0.7983, 0.6163], ["N", 0.4794, 0.9106, 0.802], ["O", 0.6557, 0.8239, 0.962], ["O", 0.3158, 0.174, 0.965], ["O", 0.3606, 0.2965, 0.8948], ["N", 0.3267, 0.0291, 0.7027], ["O", 0.0617, 0.8061, 0.6752], ["O", 0.6137, 0.1786, 0.7358], ["Si", 0.633, 0.5402, 0.8403], ["O", 0.8456, 0.8843, 0.8916], ["Si", 0.4588, 0.2416, 0.9086], ["O", 0.8478, 0.2953, 0.8628], ["Nb", 0.5247, 0.249, 0.8422], ["O", 0.8349, 0.3571, 0.923], ["N", 0.0093, 0.5776, 0.8424], ["Nb", 0.3316, 0.4311, 0.8127], ["O", 0.4915, 0.0066, 0.6194], ["O", 0.229, 0.3872, 0.8547], ["N", 0.0031, 0.3774, 0.8127], ["O", 0.5745, 0.3628, 0.9297], ["O", 0.8781, 0.318, 0.7086], ["Nb", 0.6961, 0.1083, 0.6487], ["Nb", 0.7397, 0.2486, 0.8936], ["O", 0.1398, 0.6612, 0.7146], ["Si", 0.7719, 0.7146, 0.8886], ["N", 0.5338, 0.639, 0.6742], ["Nb", 0.8613, 0.4039, 0.8286], ["O", 0.6494, 0.6495, 0.8648], ["O", 0.9104, 0.2257, 0.7664], ["O", 0.3603, 0.5252, 0.9103], ["O", 0.3851, 0.0817, 0.83], ["N", 0.6959, 0.8558, 0.7796], ["O", 0.5319, 0.8208, 0.9176], ["N", 0.1413, 0.4863, 0.7701], ["N", 0.5434, 0.0147, 0.961], ["O", 0.7259, 0.5797, 0.6622], ["Nb", 0.0002, 0.8598, 0.6383], ["O", 0.8425, 0.1612, 0.9599], ["Si", 0.8179, 0.3934, 0.6874], ["Si", 0.6476, 0.5194, 0.9424], ["O", 0.2914, 0.5315, 0.7207], ["O", 0.23, 0.5514, 0.6694], ["O", 0.036, 0.9955, 0.9628]]}, "structure_after_r2scan": {"lattice_angstrom": [[9.567, 5.524, 0.0], [-9.567, 5.524, 0.0], [0.0, 0.0, 48.372]], "sites_fractional": [["Ga", 0.0034, 0.5035, 0.5746], ["Ga", 0.1587, 0.832, 0.5809], ["Ga", 0.0025, 0.0052, 0.5814], ["Ga", 0.1683, 0.3346, 0.5802], ["Ga", 0.3413, 0.6755, 0.5823], ["Ga", 0.3326, 0.1697, 0.5792], ["Ga", 0.5026, 0.5046, 0.5801], ["Ga", 0.6675, 0.8341, 0.5809], ["Ga", 0.4965, 0.9989, 0.5815], ["Ga", 0.665, 0.3341, 0.5738], ["Ga", 0.834, 0.6771, 0.5799], ["Ga", 0.8299, 0.1654, 0.5801], ["N", 0.1703, 0.6695, 0.5672], ["N", 0.3299, 0.9992, 0.568], ["N", 0.1677, 0.1701, 0.5656], ["N", 0.334, 0.5052, 0.568], ["N", 0.5031, 0.8389, 0.5666], ["N", 0.5009, 0.3369, 0.5659], ["N", 0.6666, 0.6687, 0.5655], ["N", 0.8344, 0.0028, 0.5673], ["N", 0.6622, 0.1662, 0.5664], ["N", 0.8344, 0.5041, 0.5678], ["N", 0.9994, 0.8382, 0.5655], ["N", 0.9983, 0.3338, 0.5672], ["Ga", 0.1699, 0.6694, 0.5263], ["Ga", 0.3328, 0.9996, 0.5272], ["Ga", 0.1659, 0.1661, 0.5262], ["Ga", 0.3335, 0.5013, 0.5273], ["Ga", 0.501, 0.834, 0.5269], ["Ga", 0.4982, 0.334, 0.5256], ["Ga", 0.6665, 0.6676, 0.5263], ["Ga", 0.8337, 0.999, 0.5271], ["Ga", 0.6654, 0.1642, 0.5259], ["Ga", 0.8337, 0.5024, 0.5255], ["Ga", 0.0003, 0.8351, 0.5263], ["Ga", 0.0001, 0.3316, 0.5261], ["N", 0.0, 0.5, 0.5131], ["N", 0.1667, 0.8333, 0.5131], ["N", 0.0, 0.0, 0.5131], ["N", 0.1667, 0.3333, 0.5131], ["N", 0.3333, 0.6667, 0.5131], ["N", 0.3333, 0.1667, 0.5131], ["N", 0.5, 0.5, 0.5131], ["N", 0.6667, 0.8333, 0.5131], ["N", 0.5, 0.0, 0.5131], ["N", 0.6667, 0.3333, 0.5131], ["N", 0.8333, 0.6667, 0.5131], ["N", 0.8333, 0.1667, 0.5131], ["Ga", 0.0, 0.5, 0.4727], ["Ga", 0.1667, 0.8333, 0.4727], ["Ga", 0.0, 0.0, 0.4727], ["Ga", 0.1667, 0.3333, 0.4727], ["Ga", 0.3333, 0.6667, 0.4727], ["Ga", 0.3333, 0.1667, 0.4727], ["Ga", 0.5, 0.5, 0.4727], ["Ga", 0.6667, 0.8333, 0.4727], ["Ga", 0.5, 0.0, 0.4727], ["Ga", 0.6667, 0.3333, 0.4727], ["Ga", 0.8333, 0.6667, 0.4727], ["Ga", 0.8333, 0.1667, 0.4727], ["N", 0.1667, 0.6667, 0.4594], ["N", 0.3333, 1.0, 0.4594], ["N", 0.1667, 0.1667, 0.4594], ["N", 0.3333, 0.5, 0.4594], ["N", 0.5, 0.8333, 0.4594], ["N", 0.5, 0.3333, 0.4594], ["N", 0.6667, 0.6667, 0.4594], ["N", 0.8333, 1.0, 0.4594], ["N", 0.6667, 0.1667, 0.4594], ["N", 0.8333, 0.5, 0.4594], ["N", 0.0, 0.8333, 0.4594], ["N", 1.0, 0.3333, 0.4594], ["Ga", 0.1667, 0.6667, 0.419], ["Ga", 0.3333, 1.0, 0.419], ["Ga", 0.1667, 0.1667, 0.419], ["Ga", 0.3333, 0.5, 0.419], ["Ga", 0.5, 0.8333, 0.419], ["Ga", 0.5, 0.3333, 0.419], ["Ga", 0.6667, 0.6667, 0.419], ["Ga", 0.8333, 1.0, 0.419], ["Ga", 0.6667, 0.1667, 0.419], ["Ga", 0.8333, 0.5, 0.419], ["Ga", 0.0, 0.8333, 0.419], ["Ga", 1.0, 0.3333, 0.419], ["N", 0.0, 0.5, 0.4057], ["N", 0.1667, 0.8333, 0.4057], ["N", 0.0, 0.0, 0.4057], ["N", 0.1667, 0.3333, 0.4057], ["N", 0.3333, 0.6667, 0.4057], ["N", 0.3333, 0.1667, 0.4057], ["N", 0.5, 0.5, 0.4057], ["N", 0.6667, 0.8333, 0.4057], ["N", 0.5, 0.0, 0.4057], ["N", 0.6667, 0.3333, 0.4057], ["N", 0.8333, 0.6667, 0.4057], ["N", 0.8333, 0.1667, 0.4057], ["Ga", 0.0, 0.5, 0.3653], ["Ga", 0.1667, 0.8333, 0.3653], ["Ga", 0.0, 0.0, 0.3653], ["Ga", 0.1667, 0.3333, 0.3653], ["Ga", 0.3333, 0.6667, 0.3653], ["Ga", 0.3333, 0.1667, 0.3653], ["Ga", 0.5, 0.5, 0.3653], ["Ga", 0.6667, 0.8333, 0.3653], ["Ga", 0.5, 0.0, 0.3653], ["Ga", 0.6667, 0.3333, 0.3653], ["Ga", 0.8333, 0.6667, 0.3653], ["Ga", 0.8333, 0.1667, 0.3653], ["N", 0.1667, 0.6667, 0.352], ["N", 0.3333, 1.0, 0.352], ["N", 0.1667, 0.1667, 0.352], ["N", 0.3333, 0.5, 0.352], ["N", 0.5, 0.8333, 0.352], ["N", 0.5, 0.3333, 0.352], ["N", 0.6667, 0.6667, 0.352], ["N", 0.8333, 1.0, 0.352], ["N", 0.6667, 0.1667, 0.352], ["N", 0.8333, 0.5, 0.352], ["N", 0.0, 0.8333, 0.352], ["N", 1.0, 0.3333, 0.352], ["H", 0.3333, 1.0, 0.331], ["H", 0.1667, 0.1667, 0.331], ["H", 0.3333, 0.5, 0.331], ["H", 0.5, 0.8333, 0.331], ["H", 0.6667, 0.6667, 0.331], ["H", 0.6667, 0.1667, 0.331], ["H", 0.8333, 0.5, 0.331], ["H", 0.0, 0.8333, 0.331], ["H", 1.0, 0.3333, 0.331], ["Ga", 0.0047, 0.498, 0.0017], ["Ga", 0.1677, 0.8306, 0.0013], ["Ga", 0.0011, 0.9972, 0.9993], ["Ga", 0.1633, 0.3266, 0.9998], ["Ga", 0.334, 0.6656, 0.0004], ["Ga", 0.3305, 0.1644, 0.0011], ["Ga", 0.4982, 0.4985, 0.9996], ["Ga", 0.6652, 0.8299, 0.0004], ["Ga", 0.5001, 0.0004, 0.9982], ["Ga", 0.6743, 0.3466, 0.0004], ["Ga", 0.8269, 0.652, 0.0011], ["Ga", 0.8326, 0.1634, 0.9995], ["N", 0.1696, 0.6653, 0.0138], ["N", 0.3357, 0.9992, 0.0138], ["N", 0.1641, 0.1641, 0.0145], ["N", 0.3321, 0.4958, 0.0127], ["N", 0.4998, 0.8326, 0.0134], ["N", 0.5016, 0.3343, 0.0125], ["N", 0.6658, 0.6627, 0.0131], ["N", 0.833, 0.9971, 0.0127], ["N", 0.6686, 0.1731, 0.0117], ["N", 0.8414, 0.4991, 0.0156], ["N", 0.9943, 0.8238, 0.0127], ["N", 0.9981, 0.3282, 0.014], ["Ga", 0.1673, 0.6667, 0.0539], ["Ga", 0.3345, 0.0001, 0.0536], ["Ga", 0.1659, 0.1666, 0.0538], ["Ga", 0.3328, 0.499, 0.0533], ["Ga", 0.4998, 0.8337, 0.0534], ["Ga", 0.5001, 0.3334, 0.0534], ["Ga", 0.6666, 0.6665, 0.0536], ["Ga", 0.8339, 0.0001, 0.0532], ["Ga", 0.667, 0.1676, 0.0528], ["Ga", 0.8346, 0.4999, 0.0549], ["Ga", 0.9991, 0.8323, 0.0533], ["Ga", 0.9995, 0.3321, 0.0537], ["N", 0.0, 0.5, 0.0669], ["N", 0.1667, 0.8333, 0.0669], ["N", 0.0, 0.0, 0.0669], ["N", 0.1667, 0.3333, 0.0669], ["N", 0.3333, 0.6667, 0.0669], ["N", 0.3333, 0.1667, 0.0669], ["N", 0.5, 0.5, 0.0669], ["N", 0.6667, 0.8333, 0.0669], ["N", 0.5, 0.0, 0.0669], ["N", 0.6667, 0.3333, 0.0669], ["N", 0.8333, 0.6667, 0.0669], ["N", 0.8333, 0.1667, 0.0669], ["Ga", 0.0, 0.5, 0.1074], ["Ga", 0.1667, 0.8333, 0.1074], ["Ga", 0.0, 0.0, 0.1074], ["Ga", 0.1667, 0.3333, 0.1074], ["Ga", 0.3333, 0.6667, 0.1074], ["Ga", 0.3333, 0.1667, 0.1074], ["Ga", 0.5, 0.5, 0.1074], ["Ga", 0.6667, 0.8333, 0.1074], ["Ga", 0.5, 0.0, 0.1074], ["Ga", 0.6667, 0.3333, 0.1074], ["Ga", 0.8333, 0.6667, 0.1074], ["Ga", 0.8333, 0.1667, 0.1074], ["N", 0.1667, 0.6667, 0.1206], ["N", 0.3333, 1.0, 0.1206], ["N", 0.1667, 0.1667, 0.1206], ["N", 0.3333, 0.5, 0.1206], ["N", 0.5, 0.8333, 0.1206], ["N", 0.5, 0.3333, 0.1206], ["N", 0.6667, 0.6667, 0.1206], ["N", 0.8333, 1.0, 0.1206], ["N", 0.6667, 0.1667, 0.1206], ["N", 0.8333, 0.5, 0.1206], ["N", 0.0, 0.8333, 0.1206], ["N", 1.0, 0.3333, 0.1206], ["Ga", 0.1667, 0.6667, 0.1611], ["Ga", 0.3333, 1.0, 0.1611], ["Ga", 0.1667, 0.1667, 0.1611], ["Ga", 0.3333, 0.5, 0.1611], ["Ga", 0.5, 0.8333, 0.1611], ["Ga", 0.5, 0.3333, 0.1611], ["Ga", 0.6667, 0.6667, 0.1611], ["Ga", 0.8333, 1.0, 0.1611], ["Ga", 0.6667, 0.1667, 0.1611], ["Ga", 0.8333, 0.5, 0.1611], ["Ga", 0.0, 0.8333, 0.1611], ["Ga", 1.0, 0.3333, 0.1611], ["N", 0.0, 0.5, 0.1743], ["N", 0.1667, 0.8333, 0.1743], ["N", 0.0, 0.0, 0.1743], ["N", 0.1667, 0.3333, 0.1743], ["N", 0.3333, 0.6667, 0.1743], ["N", 0.3333, 0.1667, 0.1743], ["N", 0.5, 0.5, 0.1743], ["N", 0.6667, 0.8333, 0.1743], ["N", 0.5, 0.0, 0.1743], ["N", 0.6667, 0.3333, 0.1743], ["N", 0.8333, 0.6667, 0.1743], ["N", 0.8333, 0.1667, 0.1743], ["Ga", 0.0, 0.5, 0.2148], ["Ga", 0.1667, 0.8333, 0.2148], ["Ga", 0.0, 0.0, 0.2148], ["Ga", 0.1667, 0.3333, 0.2148], ["Ga", 0.3333, 0.6667, 0.2148], ["Ga", 0.3333, 0.1667, 0.2148], ["Ga", 0.5, 0.5, 0.2148], ["Ga", 0.6667, 0.8333, 0.2148], ["Ga", 0.5, 0.0, 0.2148], ["Ga", 0.6667, 0.3333, 0.2148], ["Ga", 0.8333, 0.6667, 0.2148], ["Ga", 0.8333, 0.1667, 0.2148], ["N", 0.1667, 0.6667, 0.228], ["N", 0.3333, 1.0, 0.228], ["N", 0.1667, 0.1667, 0.228], ["N", 0.3333, 0.5, 0.228], ["N", 0.5, 0.8333, 0.228], ["N", 0.5, 0.3333, 0.228], ["N", 0.6667, 0.6667, 0.228], ["N", 0.8333, 1.0, 0.228], ["N", 0.6667, 0.1667, 0.228], ["N", 0.8333, 0.5, 0.228], ["N", 0.0, 0.8333, 0.228], ["N", 1.0, 0.3333, 0.228], ["H", 0.3333, 1.0, 0.2491], ["H", 0.1667, 0.1667, 0.2491], ["H", 0.3333, 0.5, 0.2491], ["H", 0.5, 0.8333, 0.2491], ["H", 0.6667, 0.6667, 0.2491], ["H", 0.6667, 0.1667, 0.2491], ["H", 0.8333, 0.5, 0.2491], ["H", 0.0, 0.8333, 0.2491], ["H", 1.0, 0.3333, 0.2491], ["Si", 0.2253, 0.9222, 0.6764], ["Nb", 0.6657, 0.5668, 0.6985], ["Nb", 0.6546, 0.969, 0.9415], ["O", 0.5133, 0.518, 0.9597], ["O", 0.7294, 0.4983, 0.9694], ["Nb", 0.2039, 0.1915, 0.6373], ["O", 0.4144, 0.7216, 0.7549], ["O", 0.697, 0.6125, 0.9203], ["Nb", 0.778, 0.1592, 0.737], ["N", 0.5485, 0.206, 0.8828], ["O", 0.6545, 0.8148, 0.6179], ["O", 0.0187, 0.0178, 0.6999], ["O", 0.282, 0.1627, 0.7512], ["N", 0.1607, 0.2427, 0.7918], ["O", 0.073, 0.3682, 0.9092], ["O", 0.0039, 0.4859, 0.9639], ["O", 0.1586, 0.3097, 0.6171], ["N", 0.7623, 0.7472, 0.7161], ["O", 0.3566, 0.7162, 0.6189], ["O", 0.8291, 0.8337, 0.6589], ["O", 0.1852, 0.8424, 0.9637], ["Si", 0.8208, 0.6254, 0.7967], ["O", 0.0722, 0.9169, 0.9134], ["O", 0.9441, 0.484, 0.6685], ["O", 0.6999, 0.2426, 0.6677], ["O", 0.2121, 0.7858, 0.8332], ["O", 0.2544, 0.2959, 0.6705], ["O", 0.7462, 0.446, 0.7056], ["O", 0.7072, 0.4329, 0.85], ["O", 0.352, 0.2136, 0.6159], ["O", 0.196, 0.0048, 0.7942], ["Nb", 0.6416, 0.6639, 0.6413], ["Si", 0.0468, 0.3021, 0.7848], ["O", 0.6523, 0.2224, 0.8203], ["O", 0.9982, 0.0007, 0.7635], ["O", 0.3487, 0.063, 0.9202], ["Si", 0.0035, 0.9618, 0.889], ["Nb", 0.1492, 0.5792, 0.8123], ["O", 0.7953, 0.1697, 0.6163], ["Nb", 0.3088, 0.912, 0.8], ["O", 0.8303, 0.485, 0.7965], ["Si", 0.415, 0.8492, 0.6396], ["O", 0.4825, 0.4295, 0.7108], ["O", 0.8292, 0.0766, 0.6682], ["O", 0.9491, 0.7462, 0.8158], ["Nb", 0.4877, 0.7403, 0.791], ["N", 0.3243, 0.592, 0.8206], ["Nb", 0.8421, 0.9337, 0.6941], ["N", 0.1843, 0.7154, 0.7819], ["N", 0.7682, 0.9937, 0.7268], ["O", 0.0526, 0.1264, 0.8916], ["Nb", 0.8133, 0.8497, 0.7553], ["O", 0.687, 0.6075, 0.8144], ["O", 0.1972, 0.0192, 0.6548], ["Nb", 0.3531, 0.4715, 0.6912], ["Nb", 0.9868, 0.3366, 0.9437], ["Nb", 0.0346, 0.7486, 0.8484], ["N", 0.0341, 0.0173, 0.6198], ["Nb", 0.2185, 0.6246, 0.7498], ["O", 0.1264, 0.3198, 0.9628], ["Nb", 0.1346, 0.6287, 0.6764], ["O", 0.8952, 0.6663, 0.8792], ["O", 0.8336, 0.6925, 0.7668], ["N", 0.4616, 0.3741, 0.834], ["O", 0.3375, 0.6446, 0.9625], ["O", 0.355, 0.9608, 0.7601], ["Nb", 0.1857, 0.9891, 0.9454], ["Nb", 0.4013, 0.0997, 0.7354], ["Nb", 0.2021, 0.3206, 0.8903], ["O", 0.7166, 0.0676, 0.9061], ["O", 0.8331, 0.7046, 0.6167], ["Nb", 0.4519, 0.638, 0.9362], ["O", 0.5529, 0.9064, 0.6599], ["O", 0.4429, 0.5121, 0.7861], ["N", 0.2832, 0.8192, 0.6614], ["O", 0.0588, 0.9279, 0.8605], ["O", 0.529, 0.5182, 0.6169], ["Si", 0.1579, 0.1015, 0.7752], ["O", 0.0995, 0.7878, 0.6164], ["N", 0.4725, 0.8929, 0.8019], ["O", 0.6568, 0.8173, 0.9624], ["O", 0.3067, 0.1598, 0.9645], ["O", 0.344, 0.2709, 0.8951], ["N", 0.3197, 0.0116, 0.7035], ["O", 0.0567, 0.791, 0.6751], ["O", 0.606, 0.1574, 0.7374], ["Si", 0.6249, 0.5146, 0.8421], ["O", 0.8325, 0.8566, 0.8923], ["Si", 0.4437, 0.2156, 0.9079], ["O", 0.8437, 0.2774, 0.8632], ["Nb", 0.5181, 0.2258, 0.8423], ["O", 0.823, 0.3426, 0.9233], ["N", 0.9998, 0.5549, 0.8424], ["Nb", 0.3261, 0.4103, 0.8129], ["O", 0.4923, 0.996, 0.6197], ["O", 0.2178, 0.3649, 0.855], ["N", 0.0021, 0.3595, 0.8135], ["O", 0.5519, 0.3347, 0.9302], ["O", 0.8708, 0.2956, 0.7091], ["Nb", 0.6983, 0.0901, 0.649], ["Nb", 0.7333, 0.2324, 0.8935], ["O", 0.1381, 0.6451, 0.7143], ["Si", 0.7684, 0.6874, 0.89], ["N", 0.5286, 0.6228, 0.6742], ["Nb", 0.8537, 0.3798, 0.8285], ["O", 0.6383, 0.6161, 0.868], ["O", 0.9041, 0.2094, 0.767], ["O", 0.3472, 0.5041, 0.9112], ["O", 0.3768, 0.0581, 0.8312], ["N", 0.6848, 0.8282, 0.7811], ["O", 0.5234, 0.8035, 0.9177], ["N", 0.1434, 0.4668, 0.7713], ["N", 0.5406, 0.0053, 0.9606], ["O", 0.7254, 0.5695, 0.6617], ["Nb", 0.9958, 0.8471, 0.6392], ["O", 0.838, 0.1532, 0.9603], ["Si", 0.8142, 0.3721, 0.6876], ["Si", 0.6297, 0.4879, 0.9434], ["O", 0.2801, 0.5075, 0.7206], ["O", 0.232, 0.5423, 0.6692], ["O", 0.027, 0.9862, 0.9629]]}, "definitions": "The barrier for holes is the channel's valence edge less the insulator's, and that for electrons is the insulator's conduction edge less the channel's. By our own rule, the glass's valence edge passes over one filled level for every 20 anions, which in oxides usually puts it 0.2 to 0.7 eV under the highest, and with nitrogen can put it further. Its conduction edge passes over up to as many empty levels that are spread over fewer than ten atoms.", "run_times": ["r²SCAN and HSE06 on the channel's crystal (4 atoms): 11 s on 16 vCPUs (Intel Xeon).", "melt, quench and vibrations of the glass with PET-MAD, 6 runs (107 atoms): 812 to 2,310 s each on 4 vCPUs (AMD EPYC, Intel Xeon).", "r²SCAN relaxation of the glass in the DFT code, 6 runs (107 atoms): 231 to 570 s each on 16 vCPUs (AMD EPYC, Intel Xeon).", "levels of the glass in the DFT code, once with HSE06 and twice with dielectric-dependent PBE0, 6 runs (107 atoms): 359 to 944 s each on 16 vCPUs (AMD EPYC, Intel Xeon).", "melt and quench of the insulator on the channel with PET-MAD, 10 runs (289 atoms): 555 to 2,943 s each on 16 vCPUs (AMD EPYC, Intel Xeon).", "r²SCAN relaxation of the stack in the DFT code, 10 runs (379 atoms): 423 to 1,309 s each on 16 vCPUs (AMD EPYC, Intel Xeon)."]}